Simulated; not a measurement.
{"formula": "Tl3AsS3", "space_group": "R3m", "property": "effective masses", "method": {"name": "r²SCAN+rVV10 without spin–orbit coupling or phonons, as the bare bands' conductivity masses, averaged over each edge's carriers at 300 K", "program": "The DFT code and BoltzTraP2 26.3.1", "known_error": "In our tests against HSE06 with spin–orbit coupling, r²SCAN's mean masses were 8% off for the electrons of 12 semiconductors and 13% off for the holes of nine, which were mostly too light."}, "notes": ["A carrier's mass is the harmonic mean over directions.", "The distance to the next band is the least at one k-point, among the states within 0.1 eV of the edge.", "Spin–orbit coupling on its heavy atoms can change the masses markedly.", "Spin–orbit coupling splits a degenerate valence top, and can make the holes' density-of-states mass lighter.", "Coordinates of k are in the reciprocal axes of the conventional cell.", "The remaining notes are on the crystal's structure and ground state.", "Without spin–orbit coupling, a narrow gap in r²SCAN+rVV10 of a compound of Sb, Te, Hg or Tl can be too wide as well as too narrow."], "values": {"electron_mass_mₑ": 0.43, "electron_masses_by_direction_mₑ": {"in the ab plane": 0.45, "along c": 0.39}, "electron_density_of_states_mass_mₑ": 0.4, "effective_density_of_conduction_states_at_300_K_per_cm3": 6.4e+18, "conduction_bottom_at": "zone-boundary point k = (0, 1, 0.5)", "distance_to_the_next_conduction_band_eV": 0.93, "hole_mass_mₑ": 0.71, "hole_masses_by_direction_mₑ": {"in the ab plane": 1.3, "along c": 0.38}, "hole_density_of_states_mass_mₑ": 1.4, "effective_density_of_valence_states_at_300_K_per_cm3": 4.1e+19, "valence_top_at": "zone-boundary point k = (0, 1, 0.5)", "distance_to_the_next_valence_band_eV": 0.0}, "structure": {"cell": {"a": 9.561, "c": 7.005}, "sites": [["Tl", "9b", 0.1289, 0.8711, 0], ["As", "3a", 0, 0, 0.575], ["S", "9b", 0.1227, 0.8773, 0.4344]], "relaxed_in": "r²SCAN+rVV10", "starting_structure": "a measured one from the Crystallography Open Database"}, "ground_state": {"method": "r²SCAN+rVV10", "program": "dft", "energy_above_hull_meV_per_atom": 0, "magnetic_order": "none"}, "notes_on_the_results": {"notes": ["Two bands meet at the valence top."]}, "run_times": {"this_property": ["r²SCAN+rVV10 single point with band energies, 2 runs (7 atoms, 4×4×4 k-mesh): 7 s (bands at 62 k-points) and 9 s (bands at 44 k-points) on 4 vCPUs (AMD EPYC).", "r²SCAN+rVV10 single point with band energies, 4 runs (7 atoms, 4×4×4 k-mesh): from 9 s (bands at 320 k-points) to 12 s (bands at 254 k-points) on 16 vCPUs (AMD EPYC), summing to 43 s.", "BoltzTraP2, band interpolation and Boltzmann transport (7 atoms, 4 bands, 587 irreducible k-points): 23 s on 4 vCPUs (AMD EPYC).", "Together these used 14 vCPU-minutes."]}}